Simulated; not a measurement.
{"formula": "Li2SrUTe4", "space_group": "P2/m", "property": "effective masses", "method": {"name": "r²SCAN+rVV10 without spin–orbit coupling or phonons, as the bare bands' conductivity masses, averaged over each edge's carriers at 300 K", "program": "The DFT code and BoltzTraP2 26.3.1", "known_error": "We have no test on magnets or on f bands, whose masses depend strongly on the functional."}, "notes": ["A carrier's mass is the harmonic mean over directions.", "The distance to the next band is the least at one k-point, among the states within 0.1 eV of the edge.", "The moments are held in their order, which a real crystal may have lost at 300 K. Another order, even of nearly the same energy, can halve or double a heavy mass.", "In reality an actinide's 5f bands are much changed by spin–orbit coupling and by correlation, which are left out, so the figures for any edge that is made of them are only a rough guide.", "The remaining notes are on the crystal's structure and ground state.", "A partly filled 5f shell has several states in r²SCAN, and a calculation can end in one that is up to 0.1 eV per atom above the lowest, with another gap and another ranking of the magnetic orders.", "The ground state's moments on uranium are the spins alone, without the orbital moments that spin–orbit coupling brings. The real moments on uranium, and their order, may be quite different, or they may vanish.", "r²SCAN+rVV10 can choose the wrong magnetic order, or give one to a crystal that really has none."], "caution": "Some of these results are doubtful; see the notes after them.", "structure": {"cell": {"a": 7.447, "b": 4.478, "c": 7.801, "beta": 110.07}, "sites": [["Li", "1a", 0, 0, 0], ["Li", "1f", 0, 0.5, 0.5], ["Sr", "1e", 0.5, 0.5, 0], ["U", "1g", 0.5, 0, 0.5], ["Te", "2m", 0.2394, 0, 0.7237], ["Te", "2n", 0.24, 0.5, 0.2604]], "relaxed_in": "r²SCAN+rVV10", "starting_structure": "a calculated one from the Alexandria database"}, "values": {"electron_mass_mₑ": 2.7, "electron_masses_by_direction_mₑ": {"at 6° from c": 1.8, "along b": 3.3, "at 6° from the normal to the bc plane": 4.4}, "electron_density_of_states_mass_mₑ": 3.4, "effective_density_of_conduction_states_at_300_K_per_cm3": 1.6e+20, "distance_to_the_next_conduction_band_of_its_spin_eV": 0.3, "hole_mass_mₑ": 1.9, "hole_masses_by_direction_mₑ": {"along b": 0.77, "at 4° from [10−1]": 4.3, "at 7° from [101]": 12}, "hole_density_of_states_mass_mₑ": 3.4, "effective_density_of_valence_states_at_300_K_per_cm3": 1.6e+20, "distance_to_the_next_valence_band_of_its_spin_eV": 0.18}, "ground_state": {"method": "r²SCAN+rVV10", "program": "dft", "energy_above_hull_meV_per_atom": 69, "magnetic_order": "antiferromagnetic"}, "notes_on_the_results": {"notes": ["The gap of these bands, 0.50 eV, is well under HSE06's, 1.51, so their edges may be other states than the real ones, or have other shapes.", "The magnetic cell is twice as large as the crystal's primitive cell. That folds the bands, so the next band can be the same one, brought from another wavevector.", "The remaining notes are on the crystal's structure and ground state.", "In r²SCAN+rVV10, a gap as narrow as this crystal's is often half the real one, or less."]}, "run_times": {"this_property": ["r²SCAN+rVV10 single point with band energies, 6 runs (16 atoms, 192 k-points, spin-polarised): from 24 s (bands at 2 k-points) to 3.1 min (bands at 284 k-points) on 16 vCPUs, summing to 9.8 min.", "BoltzTraP2, band interpolation and Boltzmann transport (16 atoms, 12 bands, 537 irreducible k-points): 9 s on 4 vCPUs (AMD EPYC).", "Together these used 2.6 vCPU-hours."]}}